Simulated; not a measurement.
{"formula": "Cs2TiO(P2O7)", "space_group": "P2_12_12_1", "property": "band gap under pressure", "method": {"name": "r²SCAN, from cells of slightly less and more volume with the shape and atoms relaxed, at 0 K", "program": "dft", "known_error": "In our tests of r²SCAN on nine mostly stiff crystals without moments, the gap's dE/d ln V was on average 1.0 eV from the measured one and its dE/dP 7 meV per GPa, though a soft crystal's error per GPa can be many times that."}, "notes": ["The remaining notes are on the crystal's structure and ground state.", "In a wide-gap oxide of Ti, V, Nb, Ta, Mo or W, the gap in r²SCAN is typically 0 to 15% below the measured edge of absorption, by our tests."], "caution": "Some of these results are doubtful; see the notes after them.", "structure": {"cell": {"a": 7.249, "b": 9.374, "c": 13.756}, "sites": [["Cs", "4a", 0.2252, 0.113, 0.4167], ["Cs", "4a", 0.2309, 0.6574, 0.5989], ["Ti", "4a", 0.2479, 0.7526, 0.1991], ["P", "4a", 0.0192, 0.5284, 0.3436], ["P", "4a", 0.0798, 0.4967, 0.8386], ["O", "4a", 0.0267, 0.4219, 0.9297], ["O", "4a", 0.0262, 0.1335, 0.6844], ["O", "4a", 0.0449, 0.0581, 0.0558], ["O", "4a", 0.0601, 0.6648, 0.2852], ["O", "4a", 0.0833, 0.4012, 0.7476], ["O", "4a", 0.1078, 0.9326, 0.2175], ["O", "4a", 0.1919, 0.6954, 0.0897], ["O", "4a", 0.2113, 0.4404, 0.3467]], "relaxed_in": "r²SCAN", "starting_structure": "a measured one from the Crystallography Open Database"}, "values": {"gap_slope_with_pressure_meV_per_GPa": 24.3, "gap_slope_with_log_volume_eV": -0.69, "least_direct_gap_slope_with_log_volume_eV": -0.69, "hydrostatic_bulk_modulus_GPa": 28.3}, "ground_state": {"method": "r²SCAN", "program": "dft", "energy_above_hull_meV_per_atom": 5, "band_gap_eV": 4.07, "magnetic_order": "none"}, "notes_on_the_results": {"notes": ["With 2% less and more volume (steps of 0.02 in ln V), and the shape and atoms relaxed, the pressure changes by +0.59 and −0.54 GPa, which is a bulk modulus of 28.3 GPa. Each 1% of volume changes a by 0.23%, b by 0.18% and c by 0.58%.", "The r²SCAN gap changes by +12 meV when squeezed and by −15 meV when stretched, so dE/d ln V is −0.69 eV and dE/dP is 24.3 meV per GPa.", "The gap stays direct, so the least direct gap has nearly the same slope.", "A slope of under 1 eV in the volume is within the method's error, so even its sign is unsure."]}, "run_times": {"this_property": ["r²SCAN relaxation in a fixed cell, 6 runs (52 atoms, 48 k-points): from 50 s (6 steps) to 4.2 min (7 steps) on 16 vCPUs, summing to 13 min.", "r²SCAN single point with band energies, 3 runs (52 atoms, 12 k-points, bands at 20 k-points): 34 to 48 s each on 16 vCPUs (Intel Xeon), summing to 2.0 min.", "Together these used 4.0 vCPU-hours."]}}